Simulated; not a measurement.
{"formula": "NiAu2GaO4", "space_group": "P-3m1", "property": "magnetocrystalline anisotropy and orbital moments", "method": {"name": "r²SCAN with spin–orbit coupling, by second variation with a local stand-in for r²SCAN's exchange–correlation kernel in the spins' response", "program": "dft", "known_error": "On 20 ferromagnetic metals in our tests, given their measured structures and orders, it had the measured easy direction for 15 and the anisotropy constant within a factor of two for 10, but another order can reverse its sign."}, "notes": ["The finest k-mesh has 2,520 points, with 110 empty bands and a smearing of 0.1 eV.", "An element's sites are numbered as they come in the structure.", "The remaining notes are on the crystal's structure and ground state.", "r²SCAN+U can choose the wrong magnetic order, or give one to a crystal that really has none."], "caution": "The crystal's structure or ground state is in some doubt; see the notes after the results.", "structure": {"cell": {"a": 2.99, "c": 12.189}, "sites": [["Ni", "1a", 0, 0, 0], ["Au", "2d", "1/3", "2/3", 0.2463], ["Ga", "1b", 0, 0, 0.5], ["O", "2d", "1/3", "2/3", 0.0827], ["O", "2d", "1/3", "2/3", 0.4184]], "relaxed_in": "r²SCAN+U (U = 2.4 eV on Ni)", "starting_structure": "a calculated one from the Open Quantum Materials Database"}, "values": {"anisotropy_constant_MJ_per_m3": null}, "ground_state": {"method": "r²SCAN+U", "program": "dft", "energy_above_hull_meV_per_atom": 3, "magnetic_order": "antiferromagnetic"}, "notes_on_the_results": {"notes": ["None of the figures below is given as a value, since it is an oxide or a halide that comes out as a metal, which is often false and then spoils the anisotropy.", "Spin–orbit coupling is added to the collinear state by second variation. In r²SCAN the spin moments within atomic spheres are Ni ±1.26, O1 ±0.03 μB. This calculation leaves out the U, so its moments and gap differ from the ground state's.", "The easiest direction comes out as [0.50 1 −0.02]. Spins along a cost 0.179 meV per magnetic atom more, and along [124], the hardest, 0.661. The barrier between the first two is K = 0.304 MJ/m³, to within about 0.052 from the k-points and their smearing. The order has less symmetry than the crystal, and this is for the domain whose spins are reversed by the shortest step along [110] and kept by that along a.", "Orbital moments within atomic spheres, in second variation, with the spins along [0.50 1 −0.02] and then along a, and positive where parallel to the atom's spin: Ni 0.051 and 0.048; Au 0.013 and 0.001; O1 −0.004 and 0.001 μB.", "In the calculated order, spins are opposed in 2/3 of the Ni–Ni pairs at 2.99 Å. The real crystal's pattern can be another.", "The remaining notes are on the crystal's structure and ground state.", "In its magnetic order, a distortion strains the crystal by up to 0.7% and shifts atoms by up to 0.03 Å, which is averaged out in the structure that is given.", "The crystal comes out as a metal with its U, which suits insulators: a U favours moments, and an order of charges or orbitals that would open a gap can be missed."]}, "run_times": {"this_property": ["r²SCAN single point with force-theorem magnetic anisotropy, 2 runs (16 atoms, 315 k-points, spin-polarised): 2.4 min and 9.3 min (2,520-point k-mesh for the non-self-consistent bands) on 16 vCPUs (Intel Xeon).", "pymatgen, Ewald sums of magnetic dipoles: 2 s on 4 vCPUs (Intel Xeon).", "Together these used 3.1 vCPU-hours."]}}